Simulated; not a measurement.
{"formula": "Mg6Zn5Sn", "space_group": "Immm", "property": "electric field gradients and quadrupole couplings", "method": {"name": "r²SCAN", "program": "dft", "known_error": "In our tests on 74 crystals, 83 quadrupole couplings of various elements lay typically 10% from the measured ones, and within 25% four times in five, though small ones can be far off."}, "notes": ["Spin–orbit coupling is left out, which can move the gradients at and beside Sn. In our tests it moved some heavy elements' by next to nothing, and Bi's in Bi₂Se₃ by over half."], "caution": "Some of these results are doubtful; see the notes after them.", "structure": {"cell": {"a": 4.215, "b": 8.164, "c": 12.838}, "sites": [["Mg", "4g", 0, 0.2275, 0], ["Mg", "8l", 0, 0.2608, 0.3313], ["Zn", "2b", 0, 0.5, 0.5], ["Zn", "4i", 0, 0, 0.1733], ["Zn", "4j", 0.5, 0, 0.3307], ["Sn", "2c", 0.5, 0.5, 0]], "relaxed_in": "r²SCAN", "starting_structure": "a calculated one from the Alexandria database"}, "values": {"sites": null}, "ground_state": {"method": "r²SCAN", "program": "dft", "energy_above_hull_meV_per_atom": 118, "magnetic_order": "none"}, "notes_on_the_results": {"notes": ["The gradients are for atoms at rest. Vzz is the tensor's principal value of largest size, in 10²¹ V/m², and η its asymmetry. C_Q is the size of eQVzz/h, for ⁶⁷Zn, which has spin 5/2 and Q = +122 mb (Stone, IAEA, INDC(NDS)-0833, 2021). A site's number counts its element's sites in the structure's order. None is given as a value, since a gradient at Zn didn't settle.", "The gradient at Zn1 didn't settle, since its Vzz of about −1.36 changes by 0.37 on a coarser mesh of k-points.", "The gradient at Zn2 didn't settle, since its Vzz of about −0.79 changes by 0.30 on a coarser mesh of k-points.", "The gradient at Zn3 didn't settle, since its Vzz of about −0.34 changes by 0.24 on a coarser mesh of k-points.", "Vzz at other sites: Mg1 +0.22, Mg2 +0.23, Sn −3.06 (with η = 0.81, so of unsure sign).", "At another element's site that isn't called unsure, a coarser mesh of k-points may change the gradient by up to a quarter, or by 0.04 × 10²¹ V/m² where it is small."]}, "run_times": {"this_property": ["r²SCAN single point with electric field gradients (12 atoms, 864 k-points): 17 s on 16 vCPUs (AMD EPYC).", "r²SCAN single point with electric field gradients (12 atoms, 400 k-points): 27 s on 4 vCPUs (AMD EPYC).", "Together these used 6.3 vCPU-minutes."]}}